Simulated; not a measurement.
{"subject": "A step of wet etching: the Si–N bond of Si(NH₂)₃–NHSiF₃, attacked in water by water, with 3 further water molecules", "context": "The cluster is a free molecule that stands for one site of silicon nitride, with no lattice to hold it. The etchant is met in rinses and every aqueous bath. Clusters and etchants are crossed systematically, so this needn't be a workable etch, and one step's rate isn't a film's etch rate.", "cluster_smiles": "N[Si:1](N)(N)[NH:2][Si](F)(F)F", "etchant_smiles": "[OH2:3]", "numbered_atoms": "1 is the centre, 2 leaves it, and 3 or an atom like it attacks. Protons on N, O, S and halogens are free to move, so the names are of the starting forms.", "total_charge": 0, "method": {"search": "A learned potential (OrbMol-v2), with a correction for the solvent that we fitted to DFT, searched at random for the complexes, intermediates and saddles, with protons passing directly or by way of the other molecules. It kept only paths on which the named etchant breaks the named bond, though a water may bind the centre too, and which leave the cluster's other bonds whole. So an attack by another of the molecules, on another bond or on a capping group may be faster. Most of that search ran on a quicker network that we taught to copy the potential, which then refined the lowest. All structures are closed shells, so no path by way of radicals, or of the solid's own electrons and holes, was searched.", "structures_and_vibrations": "B3LYP-D4 in PySCF, in a C-PCM continuum of water with SMD's radii (but at least 2 Å for metals), then converged the lowest candidates, followed each saddle downhill to both its ends by relaxations in short steps, and gave the vibrations, by differences of its forces. Its basis is def2-SVP on H to F, and def2-TZVP on heavier atoms without the main groups' f functions, with diffuse functions on N, chalcogens and halogens. Every structure, vibration and energy here is from DFT or beyond. ", "energies": "Final energies are single points by PySCF, in the def2-TZVPD basis with density fitting, in SMD's continuum of water at 25 °C, with SMD18's radii for Br and I and at least 2 Å for each metal. Elements past Kr have def2's scalar-relativistic core potentials, and there is no other relativity, no spin–orbit coupling and no counterpoise correction. The second continuum is C-PCM, with 1.2 times the van der Waals radii (1.32 Å for H, and at least 2.4 Å for metals) and no surface tensions. The values in a vacuum are on the same structures. There most ions with two or more negative charges don't bind their last electrons, which only the basis holds in. CCSD(T) is a composite estimate of its basis limit in a vacuum, with ωB97M-V's solvation energy added: Hartree–Fock in quadruple zeta, MP2's correlation extrapolated from triple and quadruple zeta (both by PySCF), and Psi4's DLPNO-CCSD(T) less its local MP2 in triple zeta, with its normal cut-offs, but for a tight one on pairs and looser ones on triples. The bases are jun-cc-pV(n+d)Z for H, B to F and Al to Cl, cc-pwCVnZ for the d block, and aug-cc-pwCVnZ less its highest diffuse shell for the heavier p block, with core potentials from Cu on. The d block's outer cores and the heavier p block's d shells are correlated, and other cores are frozen. On 14 small reactions of ours, the local approximation was 0.014 eV (0.6% of their mean size) from canonical CCSD(T) on average, and at most 0.04 eV (3%), and bound every complex a little too weakly.", "charges_and_bond_orders": "Charges, Wiberg's bond orders (both in intrinsic atomic orbitals) and frontier levels are ωB97M-V's in SMD. Atoms are numbered by their lines in that point's own structure, and angles are in degrees.", "free_energies": "A free energy adds to each method's energy the zero-point and thermal terms of a rigid rotor and harmonic oscillator, with Grimme's free-rotor entropy for soft modes, at 1 mol/L. Each state is the lowest arrangement that was found for it, with no symmetry number or entropy of conformers, so values are for one bond. Changes of conformer and of hydrogen bonds, the moves of protons away from an intermediate's centre or within the reactants' and products' complexes, and a metal's uptake of water are all taken to be fast.", "barriers_and_rates": "The barrier is the largest rise in free energy along the path, from the separate reactants, their complex, or any intermediate that is reached before that rise's top. B3LYP-D4, with estimated thermal terms, judges which minima off the path are so reached. But where such a minimum seemed deep enough to raise the barrier, and its way in lay within about 30 kJ/mol of that top, ωB97M-V at 25 °C settles it for all methods. Every method's barrier is along the path that is lowest by ωB97M-V, which needn't be its own lowest. Rates are Eyring's, with no tunnelling or recrossing. The continuum is that of pure water at 25 °C at every temperature, which is a rough stand-in for a hot or concentrated bath, and its own entropy is counted in the energy. Bringing molecules together costs a gas's entropy here, so a barrier from the separate reactants probably grows too fast with temperature, by roughly 15 kJ/mol in 100 K, and these rates give no reliable activation energy."}, "known_errors": "These calculations missed their check against measurements, in every method. On 31 measured rates of molecules in water, ωB97M-V's barriers are 13 kJ/mol (17%) off on average, which is over a hundredfold in rate. It orders 49 of 53 clearly different pairs of molecules' rates rightly, but its differences are about as far off as the measured ones are large. Against 19 etch rates of Si, Ge and their compounds, each taken as one site's barrier, it's 27 kJ/mol (30%) off, and orders only 16 of 21 clear pairs rightly, so it doesn't predict selectivities. Its 22 activation energies are 30 kJ/mol (51%) too low on average. No molecule tested an oxidation, fluoride's attack on Si, or any bond of Si or Ge but Si–O, and nothing tested HfO₂, ZrO₂, a low-k film or any III–V compound but AlN. For Si–N bonds, ωB97M-V's barriers are 38 kJ/mol (40%) too low on average against six etch rates of silicon nitride, and they wrongly make it faster than silica in dilute HF. In our own tests, three new searches in place of the one, with an earlier and less thorough way of following them up, moved 102 barriers by 4 kJ/mol (6%) on average, 13 of them by over 10, and by at most 26. Converging and vibrating the structures again in a triple-zeta basis on every atom moved 21 smaller cases' barriers by 1.2 kJ/mol (1.4%) on average, and by at most 4. The forces leave out the grid's response. Adding it, on a finer grid, moved 34 structures' free energies by 0.3 kJ/mol on average (0.4% of a typical barrier), and by at most 3.", "separate_reactants": {"about": "The zero of every level is the cluster alone at 1 mol/L, and the etchant together with its waters at 13.8 mol/L, which is pure water's 55.3 shared among such clusters, each in the continuum.", "cluster": {"centre": "Si2", "centre's_charge": 1.75, "centre's_neighbours": [{"atoms": "Si2–N5", "group": "NH(Si), which leaves", "length_ang": 1.757, "bond_order": 0.67, "charge": -1.23, "hydrogen_bonds_accepted": 0}, {"atoms": "Si2–N1", "group": "NH₂", "length_ang": 1.707, "bond_order": 0.84, "charge": -1.05, "hydrogen_bonds_accepted": 0, "angle_from_the_leaving_atom": 119}, {"atoms": "Si2–N3", "group": "NH₂", "length_ang": 1.72, "bond_order": 0.79, "charge": -1.05, "hydrogen_bonds_accepted": 0, "angle_from_the_leaving_atom": 101}, {"atoms": "Si2–N4", "group": "NH₂", "length_ang": 1.71, "bond_order": 0.83, "charge": -1.05, "hydrogen_bonds_accepted": 0, "angle_from_the_leaving_atom": 103}], "highest_filled_eV": -9.478, "lowest_empty_eV": 0.656}, "etchant_with_its_waters": {"molecules": "4 H₂O", "highest_filled_eV": -11.552}}, "mechanism": "associative: the centre takes a new group, and the bond breaks afterwards", "lowest_path_found": [{"point": "the reactants' complex", "molecules": "Si₂H₇N₄F₃ + 4 H₂O", "free_energy_at_25_C_kJ_per_mol": {"ωB97M-V": 15.2, "PBE0-D3(BJ)": 7.7, "r²SCAN-D4": 7.6, "LC-ωPBE-D3(BJ)": 14.7, "ωB97M-V in C-PCM": 19.9}, "energy_without_thermal_terms_by_ωB97M-V_kJ_per_mol": -41.1, "centre": "Si2", "centre's_charge": 1.76, "centre's_neighbours": [{"atoms": "Si2–N5", "group": "NH(Si), which leaves", "length_ang": 1.739, "bond_order": 0.71, "charge": -1.23, "hydrogen_bonds_accepted": 0}, {"atoms": "Si2–N1", "group": "NH₂", "length_ang": 1.727, "bond_order": 0.78, "charge": -1.02, "hydrogen_bonds_accepted": 1, "angle_from_the_leaving_atom": 114}, {"atoms": "Si2–N3", "group": "NH₂", "length_ang": 1.714, "bond_order": 0.82, "charge": -1.04, "hydrogen_bonds_accepted": 0, "angle_from_the_leaving_atom": 102}, {"atoms": "Si2–N4", "group": "NH₂", "length_ang": 1.73, "bond_order": 0.78, "charge": -1.02, "hydrogen_bonds_accepted": 1, "angle_from_the_leaving_atom": 105}]}, {"point": "saddle 1", "what": "Between the two ends of its descents, Si2–O12 forms.", "unstable_mode_per_cm": "95i", "that_mode_mostly_changes": ["Si2–O12"], "free_energy_at_25_C_kJ_per_mol": {"ωB97M-V": 82.4, "PBE0-D3(BJ)": 78.1, "r²SCAN-D4": 70.2, "LC-ωPBE-D3(BJ)": 79.9, "ωB97M-V in C-PCM": 87.5}, "energy_without_thermal_terms_by_ωB97M-V_kJ_per_mol": 29.5, "centre": "Si2", "centre's_charge": 1.75, "centre's_neighbours": [{"atoms": "Si2–N5", "group": "NH(Si), which leaves", "length_ang": 1.722, "bond_order": 0.72, "charge": -1.26, "hydrogen_bonds_accepted": 0}, {"atoms": "Si2–N1", "group": "NH₃", "length_ang": 1.873, "bond_order": 0.53, "charge": -0.78, "hydrogen_bonds_accepted": 0, "angle_from_the_leaving_atom": 99}, {"atoms": "Si2–N3", "group": "NH₂", "length_ang": 1.703, "bond_order": 0.85, "charge": -1.03, "hydrogen_bonds_accepted": 0, "angle_from_the_leaving_atom": 111}, {"atoms": "Si2–N4", "group": "NH₂", "length_ang": 1.699, "bond_order": 0.86, "charge": -1.03, "hydrogen_bonds_accepted": 0, "angle_from_the_leaving_atom": 118}, {"atoms": "Si2–O12", "group": "OH₂", "length_ang": 2.487, "bond_order": 0.14, "charge": -0.77, "hydrogen_bonds_accepted": 0, "angle_from_the_leaving_atom": 82}]}, {"point": "intermediate 1", "what": "an adduct", "molecules": "Si₂H₁₀N₄OF₃⁺ + OH⁻ + 2 H₂O", "free_energy_at_25_C_kJ_per_mol": {"ωB97M-V": 76.9, "PBE0-D3(BJ)": 71.7, "r²SCAN-D4": 62.9, "LC-ωPBE-D3(BJ)": 71.9, "ωB97M-V in C-PCM": 82.0}, "energy_without_thermal_terms_by_ωB97M-V_kJ_per_mol": 18.8, "centre": "Si2", "centre's_charge": 1.72, "centre's_neighbours": [{"atoms": "Si2–N5", "group": "NH(Si), which leaves", "length_ang": 1.749, "bond_order": 0.66, "charge": -1.26, "hydrogen_bonds_accepted": 0}, {"atoms": "Si2–N1", "group": "NH₃", "length_ang": 1.94, "bond_order": 0.47, "charge": -0.77, "hydrogen_bonds_accepted": 0, "angle_from_the_leaving_atom": 93}, {"atoms": "Si2–N3", "group": "NH₂", "length_ang": 1.711, "bond_order": 0.83, "charge": -1.03, "hydrogen_bonds_accepted": 0, "angle_from_the_leaving_atom": 112}, {"atoms": "Si2–N4", "group": "NH₂", "length_ang": 1.71, "bond_order": 0.85, "charge": -1.03, "hydrogen_bonds_accepted": 0, "angle_from_the_leaving_atom": 119}, {"atoms": "Si2–O12", "group": "OH₂", "length_ang": 2.006, "bond_order": 0.34, "charge": -0.71, "hydrogen_bonds_accepted": 0, "angle_from_the_leaving_atom": 88}]}, {"point": "saddle 2", "what": "Between the two ends of its descents, H22 moves from O13 to O10 and H27 moves from O12 to O13.", "unstable_mode_per_cm": "633i", "that_mode_mostly_changes": ["O10–H22", "O13–H22"], "free_energy_at_25_C_kJ_per_mol": {"ωB97M-V": 68.7, "PBE0-D3(BJ)": 60.9, "r²SCAN-D4": 49.8, "LC-ωPBE-D3(BJ)": 61.3, "ωB97M-V in C-PCM": 72.3}, "energy_without_thermal_terms_by_ωB97M-V_kJ_per_mol": 20.1, "note": "By ωB97M-V, with the thermal terms, it lies under a neighbouring minimum, and so is no barrier from that side.", "centre": "Si2", "centre's_charge": 1.72, "centre's_neighbours": [{"atoms": "Si2–N5", "group": "NH(Si), which leaves", "length_ang": 1.76, "bond_order": 0.64, "charge": -1.25, "hydrogen_bonds_accepted": 0}, {"atoms": "Si2–N1", "group": "NH₃", "length_ang": 1.962, "bond_order": 0.45, "charge": -0.77, "hydrogen_bonds_accepted": 0, "angle_from_the_leaving_atom": 91}, {"atoms": "Si2–N3", "group": "NH₂", "length_ang": 1.713, "bond_order": 0.83, "charge": -1.03, "hydrogen_bonds_accepted": 0, "angle_from_the_leaving_atom": 112}, {"atoms": "Si2–N4", "group": "NH₂", "length_ang": 1.713, "bond_order": 0.84, "charge": -1.03, "hydrogen_bonds_accepted": 0, "angle_from_the_leaving_atom": 119}, {"atoms": "Si2–O12", "group": "OH₂", "length_ang": 1.935, "bond_order": 0.38, "charge": -0.73, "hydrogen_bonds_accepted": 0, "angle_from_the_leaving_atom": 89}], "other_changing_bonds": [{"atoms": "O10–H22", "length_ang": 1.302, "bond_order": 0.36}, {"atoms": "O12–H27", "length_ang": 1.076, "bond_order": 0.57}, {"atoms": "O13–H22", "length_ang": 1.144, "bond_order": 0.5}, {"atoms": "O13–H27", "length_ang": 1.415, "bond_order": 0.27}]}, {"point": "intermediate 2", "what": "an adduct", "molecules": "Si₂H₉N₄OF₃ + 3 H₂O", "free_energy_at_25_C_kJ_per_mol": {"ωB97M-V": 4.1, "PBE0-D3(BJ)": 6.4, "r²SCAN-D4": 0.9, "LC-ωPBE-D3(BJ)": 3.1, "ωB97M-V in C-PCM": 6.0}, "energy_without_thermal_terms_by_ωB97M-V_kJ_per_mol": -49.9, "centre": "Si2", "centre's_charge": 1.72, "centre's_neighbours": [{"atoms": "Si2–N5", "group": "NH(Si), which leaves", "length_ang": 1.782, "bond_order": 0.61, "charge": -1.23, "hydrogen_bonds_accepted": 0}, {"atoms": "Si2–N1", "group": "NH₃", "length_ang": 2.067, "bond_order": 0.37, "charge": -0.77, "hydrogen_bonds_accepted": 0, "angle_from_the_leaving_atom": 87}, {"atoms": "Si2–N3", "group": "NH₂", "length_ang": 1.727, "bond_order": 0.8, "charge": -1.03, "hydrogen_bonds_accepted": 0, "angle_from_the_leaving_atom": 111}, {"atoms": "Si2–N4", "group": "NH₂", "length_ang": 1.722, "bond_order": 0.82, "charge": -1.03, "hydrogen_bonds_accepted": 0, "angle_from_the_leaving_atom": 118}, {"atoms": "Si2–O12", "group": "OH", "length_ang": 1.768, "bond_order": 0.55, "charge": -0.9, "hydrogen_bonds_accepted": 1, "angle_from_the_leaving_atom": 93}]}, {"point": "saddle 3", "what": "Between the two ends of its descents, Si2–N5 breaks.", "unstable_mode_per_cm": "62i", "that_mode_mostly_changes": ["Si2–N5"], "free_energy_at_25_C_kJ_per_mol": {"ωB97M-V": 74.5, "PBE0-D3(BJ)": 70.0, "r²SCAN-D4": 63.8, "LC-ωPBE-D3(BJ)": 76.4, "ωB97M-V in C-PCM": 84.0}, "energy_without_thermal_terms_by_ωB97M-V_kJ_per_mol": 17.2, "centre": "Si2", "centre's_charge": 1.8, "centre's_neighbours": [{"atoms": "Si2–N5", "group": "NH(Si), which leaves", "length_ang": 2.788, "bond_order": 0.11, "charge": -1.26, "hydrogen_bonds_accepted": 1}, {"atoms": "Si2–N1", "group": "NH₂", "length_ang": 1.721, "bond_order": 0.79, "charge": -1.01, "hydrogen_bonds_accepted": 1, "angle_from_the_leaving_atom": 77}, {"atoms": "Si2–N3", "group": "NH₂", "length_ang": 1.691, "bond_order": 0.88, "charge": -1.03, "hydrogen_bonds_accepted": 0, "angle_from_the_leaving_atom": 79}, {"atoms": "Si2–N4", "group": "NH₃", "length_ang": 1.854, "bond_order": 0.53, "charge": -0.78, "hydrogen_bonds_accepted": 0, "angle_from_the_leaving_atom": 74}, {"atoms": "Si2–O13", "group": "OH", "length_ang": 1.647, "bond_order": 0.76, "charge": -0.94, "hydrogen_bonds_accepted": 0, "angle_from_the_leaving_atom": 175}]}, {"point": "the products' complex", "molecules": "SiH₉N₃O₂ + SiH₂NF₃ + 2 H₂O", "free_energy_at_25_C_kJ_per_mol": {"ωB97M-V": -43.6, "PBE0-D3(BJ)": -43.6, "r²SCAN-D4": -57.3, "LC-ωPBE-D3(BJ)": -48.0, "ωB97M-V in C-PCM": -31.4}, "energy_without_thermal_terms_by_ωB97M-V_kJ_per_mol": -97.1, "centre": "Si2", "centre's_charge": 1.75, "centre's_neighbours": [{"atoms": "Si2–N5", "group": "NH₂(Si), which leaves", "length_ang": 3.575, "bond_order": 0, "charge": -1.08, "hydrogen_bonds_accepted": 0}, {"atoms": "Si2–N1", "group": "NH₃", "length_ang": 1.993, "bond_order": 0.41, "charge": -0.75, "hydrogen_bonds_accepted": 0}, {"atoms": "Si2–N3", "group": "NH₂", "length_ang": 1.724, "bond_order": 0.81, "charge": -1.05, "hydrogen_bonds_accepted": 0}, {"atoms": "Si2–N4", "group": "NH₃", "length_ang": 2.014, "bond_order": 0.4, "charge": -0.76, "hydrogen_bonds_accepted": 0}, {"atoms": "Si2–O10", "group": "OH", "length_ang": 1.688, "bond_order": 0.67, "charge": -0.92, "hydrogen_bonds_accepted": 0}, {"atoms": "Si2–O13", "group": "O", "length_ang": 1.61, "bond_order": 0.87, "charge": -1.06, "hydrogen_bonds_accepted": 3}]}], "another_path": {"mechanism": "associative: the centre takes a new group, and the bond breaks afterwards", "points": ["the reactants' complex", {"point": "saddle 4", "what": "Between the two ends of its descents, Si2–O12 forms.", "unstable_mode_per_cm": "85i", "that_mode_mostly_changes": ["Si2–O12"], "free_energy_at_25_C_kJ_per_mol": {"ωB97M-V": 73.8, "PBE0-D3(BJ)": 71.8, "r²SCAN-D4": 67.4, "LC-ωPBE-D3(BJ)": 73.9, "ωB97M-V in C-PCM": 81.9}, "energy_without_thermal_terms_by_ωB97M-V_kJ_per_mol": 17.9, "centre": "Si2", "centre's_charge": 1.71, "centre's_neighbours": [{"atoms": "Si2–N5", "group": "N(Si), which leaves", "length_ang": 1.686, "bond_order": 0.85, "charge": -1.4, "hydrogen_bonds_accepted": 2}, {"atoms": "Si2–N1", "group": "NH₃", "length_ang": 1.919, "bond_order": 0.48, "charge": -0.76, "hydrogen_bonds_accepted": 0, "angle_from_the_leaving_atom": 100}, {"atoms": "Si2–N3", "group": "NH₂", "length_ang": 1.722, "bond_order": 0.82, "charge": -1.04, "hydrogen_bonds_accepted": 0, "angle_from_the_leaving_atom": 121}, {"atoms": "Si2–N4", "group": "NH₂", "length_ang": 1.723, "bond_order": 0.81, "charge": -1.04, "hydrogen_bonds_accepted": 0, "angle_from_the_leaving_atom": 117}, {"atoms": "Si2–O12", "group": "OH₂", "length_ang": 2.362, "bond_order": 0.18, "charge": -0.75, "hydrogen_bonds_accepted": 0, "angle_from_the_leaving_atom": 89}]}, {"point": "intermediate 3", "what": "an adduct", "molecules": "Si₂H₉N₄OF₃ + 3 H₂O", "free_energy_at_25_C_kJ_per_mol": {"ωB97M-V": 72.6, "PBE0-D3(BJ)": 69.1, "r²SCAN-D4": 64.6, "LC-ωPBE-D3(BJ)": 70.8, "ωB97M-V in C-PCM": 80.6}, "energy_without_thermal_terms_by_ωB97M-V_kJ_per_mol": 15.2, "centre": "Si2", "centre's_charge": 1.7, "centre's_neighbours": [{"atoms": "Si2–N5", "group": "N(Si), which leaves", "length_ang": 1.699, "bond_order": 0.82, "charge": -1.4, "hydrogen_bonds_accepted": 2}, {"atoms": "Si2–N1", "group": "NH₃", "length_ang": 1.963, "bond_order": 0.44, "charge": -0.76, "hydrogen_bonds_accepted": 0, "angle_from_the_leaving_atom": 96}, {"atoms": "Si2–N3", "group": "NH₂", "length_ang": 1.726, "bond_order": 0.81, "charge": -1.04, "hydrogen_bonds_accepted": 0, "angle_from_the_leaving_atom": 119}, {"atoms": "Si2–N4", "group": "NH₂", "length_ang": 1.729, "bond_order": 0.8, "charge": -1.04, "hydrogen_bonds_accepted": 0, "angle_from_the_leaving_atom": 118}, {"atoms": "Si2–O12", "group": "OH₂", "length_ang": 2.085, "bond_order": 0.29, "charge": -0.71, "hydrogen_bonds_accepted": 0, "angle_from_the_leaving_atom": 91}]}, {"point": "saddle 5", "what": "Between the two ends of its descents, H22 moves from O13 to O10, H23 moves from O10 to N5 and H27 moves from O12 to O13.", "unstable_mode_per_cm": "990i", "that_mode_mostly_changes": ["O10–H23", "N5–H23"], "free_energy_at_25_C_kJ_per_mol": {"ωB97M-V": 83.1, "PBE0-D3(BJ)": 74.2, "r²SCAN-D4": 65.6, "LC-ωPBE-D3(BJ)": 77.1, "ωB97M-V in C-PCM": 90.1}, "energy_without_thermal_terms_by_ωB97M-V_kJ_per_mol": 40.2, "centre": "Si2", "centre's_charge": 1.71, "centre's_neighbours": [{"atoms": "Si2–N5", "group": "NH(Si), which leaves", "length_ang": 1.727, "bond_order": 0.73, "charge": -1.33, "hydrogen_bonds_accepted": 0}, {"atoms": "Si2–N1", "group": "NH₃", "length_ang": 1.997, "bond_order": 0.41, "charge": -0.76, "hydrogen_bonds_accepted": 0, "angle_from_the_leaving_atom": 93}, {"atoms": "Si2–N3", "group": "NH₂", "length_ang": 1.722, "bond_order": 0.81, "charge": -1.04, "hydrogen_bonds_accepted": 0, "angle_from_the_leaving_atom": 117}, {"atoms": "Si2–N4", "group": "NH₂", "length_ang": 1.722, "bond_order": 0.82, "charge": -1.04, "hydrogen_bonds_accepted": 0, "angle_from_the_leaving_atom": 117}, {"atoms": "Si2–O12", "group": "OH₂", "length_ang": 1.939, "bond_order": 0.38, "charge": -0.72, "hydrogen_bonds_accepted": 0, "angle_from_the_leaving_atom": 92}], "other_changing_bonds": [{"atoms": "N5–H23", "length_ang": 1.236, "bond_order": 0.47}, {"atoms": "O10–H23", "length_ang": 1.282, "bond_order": 0.37}, {"atoms": "O13–H22", "length_ang": 1.023, "bond_order": 0.67}]}, "intermediate 2", "saddle 3", "the products' complex"]}, "other_minima": [{"point": "intermediate 4", "what": "an adduct", "molecules": "Si₂H₉N₄OF₃ + 3 H₂O", "free_energy_at_25_C_kJ_per_mol": {"ωB97M-V": -16.2, "PBE0-D3(BJ)": -19.9, "r²SCAN-D4": -27.9, "LC-ωPBE-D3(BJ)": -23.5, "ωB97M-V in C-PCM": -0.6}, "energy_without_thermal_terms_by_ωB97M-V_kJ_per_mol": -69.0, "centre": "Si2", "centre's_charge": 1.73, "centre's_neighbours": [{"atoms": "Si2–N5", "group": "NH(Si), which leaves", "length_ang": 1.779, "bond_order": 0.62, "charge": -1.23, "hydrogen_bonds_accepted": 0}, {"atoms": "Si2–N1", "group": "NH₂", "length_ang": 1.714, "bond_order": 0.85, "charge": -1.03, "hydrogen_bonds_accepted": 0, "angle_from_the_leaving_atom": 118}, {"atoms": "Si2–N3", "group": "NH₃", "length_ang": 2.018, "bond_order": 0.4, "charge": -0.76, "hydrogen_bonds_accepted": 0, "angle_from_the_leaving_atom": 91}, {"atoms": "Si2–N4", "group": "NH₃", "length_ang": 2.018, "bond_order": 0.4, "charge": -0.76, "hydrogen_bonds_accepted": 0, "angle_from_the_leaving_atom": 91}, {"atoms": "Si2–O10", "group": "O", "length_ang": 1.607, "bond_order": 0.88, "charge": -1.04, "hydrogen_bonds_accepted": 3, "angle_from_the_leaving_atom": 112}], "imaginary_modes_counted_as_real_per_cm": ["7i"]}], "net_reaction": {"about": "That bond's reaction with the neutral reagent, between separate molecules in the continuum with no explicit water, each at 1 mol/L but for water, which is pure. Against eight measured equilibria, ωB97M-V's net reactions are 28 kJ/mol (109%) too favourable for the four in which HF replaces a borate's OH, and 6 (47%) off on average for the rest.", "smiles": "N[Si](N)(N)N[Si](F)(F)F + O >> N[Si](F)(F)F + N[Si](N)(N)O", "free_energy_at_25_C_kJ_per_mol": {"ωB97M-V": -38.8, "PBE0-D3(BJ)": -36.0, "r²SCAN-D4": -40.6, "LC-ωPBE-D3(BJ)": -35.6, "CCSD(T)": -38.8, "ωB97M-V in C-PCM": -42.6}, "energy_without_thermal_terms_by_ωB97M-V_kJ_per_mol": -18.6}, "other_saddles_or_held_points": {"about": "These are the structures' own B3LYP-D4 energies, with no thermal terms, above the reactants' complex. None is on the paths above.", "list": [{"between": ["an adduct", "a side reaction's product"], "is_a_saddle": true, "energy_kJ_per_mol": -16.9, "changing_bonds_ang": ["N–H 1.27", "Si–O 2.51", "O–H 1.25"]}, {"between": ["intermediate 4", "an adduct"], "is_a_saddle": true, "energy_kJ_per_mol": 23.3, "changing_bonds_ang": ["O–H 1.22", "O–H 1.22", "O–H 1.55", "O–H 1.03"]}, {"between": ["intermediate 2", "an adduct"], "is_a_saddle": true, "energy_kJ_per_mol": 24.2, "changing_bonds_ang": ["N–H 1.24", "O–H 1.03", "O–H 1.29", "O–H 1.55"]}, {"between": ["the products' complex", "an adduct"], "is_a_saddle": true, "energy_kJ_per_mol": 39.3, "changing_bonds_ang": ["Si–N 2.67"]}, {"between": ["an adduct", "a side reaction's product"], "is_a_saddle": true, "energy_kJ_per_mol": 43.5, "changing_bonds_ang": ["Si–O 2.67", "Si–O 2.93"]}, {"between": ["intermediate 4", "a side reaction's product"], "is_a_saddle": true, "energy_kJ_per_mol": 47.4, "changing_bonds_ang": ["Si–O 2.46", "Si–O 2.92", "O–H 1.04", "O–H 1.52"]}, {"between": ["the reactants' complex", "intermediate 2"], "is_a_saddle": true, "energy_kJ_per_mol": 76.8, "changing_bonds_ang": ["Si–O 2.93"]}]}, "starts_in_the_search": 8478, "series": ["Si(NH₂)₃ bound to N, in which what changes is the group that leaves", "Si(NH₂)₃–NHSiF₃ with each etchant"], "structures_ang": {"the separate cluster": ["N 0.958 1.540 -1.154", "Si -0.173 0.371 -0.635", "N -1.023 1.132 0.652", "N -0.908 -0.220 -2.062", "N 0.402 -1.086 0.161", "Si 0.631 -1.305 1.794", "F -0.702 -1.359 2.674", "F 1.518 -0.186 2.509", "F 1.370 -2.691 2.084", "H 1.450 2.126 -0.484", "H 1.519 1.382 -1.987", "H -1.227 2.128 0.588", "H -1.792 0.649 1.112", "H -1.236 0.429 -2.774", "H -1.487 -1.055 -2.037", "H 0.701 -1.854 -0.442"], "the reactants' complex": ["N -1.108 1.866 -0.397", "Si -0.588 1.063 1.041", "N -1.837 1.181 2.210", "N 1.012 1.661 1.312", "N -0.397 -0.657 0.869", "Si -1.549 -1.822 1.152", "F -1.924 -2.068 2.685", "F -1.060 -3.242 0.614", "F -2.959 -1.551 0.452", "O 2.051 -1.698 -0.479", "O 0.206 0.722 -2.669", "O 2.491 0.924 -1.042", "O 0.267 -2.088 -2.534", "H -0.712 2.790 -0.578", "H -2.111 1.896 -0.582", "H -1.724 0.768 3.135", "H -2.391 2.033 2.268", "H 1.116 2.673 1.393", "H 1.539 1.221 2.068", "H 0.486 -1.007 0.470", "H 2.830 -2.225 -0.248", "H 2.379 -0.783 -0.682", "H 0.123 -0.258 -2.644", "H -0.331 1.050 -1.904", "H 2.034 1.242 -0.222", "H 1.772 0.918 -1.718", "H 0.911 -2.083 -1.786", "H -0.525 -2.523 -2.184"], "saddle 1": ["N -1.904 1.439 0.232", "Si -0.360 0.614 0.899", "N -0.859 0.337 2.502", "N 0.714 1.832 0.395", "N -0.404 -0.847 -0.012", "Si -1.002 -2.321 0.425", "F -0.842 -3.376 -0.765", "F -0.315 -3.016 1.692", "F -2.557 -2.342 0.801", "O 0.862 -0.381 -2.366", "O 2.859 -0.788 -0.732", "O 1.762 -0.381 1.730", "O -1.206 1.212 -2.523", "H -1.806 1.474 -0.810", "H -2.063 2.396 0.568", "H -1.533 0.964 2.938", "H -0.197 -0.020 3.186", "H 0.441 2.499 -0.322", "H 1.722 1.722 0.440", "H 3.195 -1.682 -0.889", "H 0.807 -1.071 -3.043", "H -0.382 0.612 -2.516", "H 0.061 -0.777 -0.968", "H 2.107 -0.656 -1.411", "H 2.362 0.212 2.207", "H -2.755 0.903 0.438", "H 2.222 -0.585 0.872", "H -0.928 2.027 -2.966"], "intermediate 1": ["N -1.849 1.255 0.476", "Si -0.072 0.619 0.926", "N -0.419 0.504 2.597", "N 0.629 1.927 0.076", "N -0.307 -0.900 0.092", "Si -0.759 -2.343 0.739", "F -0.799 -3.493 -0.372", "F 0.177 -2.927 1.900", "F -2.211 -2.365 1.416", "O 0.670 -0.534 -2.465", "O -1.491 0.987 -2.435", "O 1.791 0.004 1.342", "O 2.710 -0.805 -0.939", "H -1.931 1.224 -0.558", "H -2.060 2.212 0.779", "H -1.223 0.966 3.013", "H 0.301 0.309 3.286", "H 1.623 2.000 -0.113", "H 0.088 2.566 -0.499", "H -2.182 0.519 -2.925", "H 0.604 -1.257 -3.105", "H 1.924 -0.695 -1.610", "H -0.015 -0.890 -0.919", "H -0.673 0.390 -2.495", "H 2.389 0.654 1.748", "H -2.585 0.652 0.853", "H 2.235 -0.315 0.477", "H 3.434 -0.262 -1.285"], "saddle 2": ["N -1.852 1.254 0.504", "Si -0.048 0.608 0.926", "N -0.398 0.511 2.600", "N 0.606 1.924 0.045", "N -0.354 -0.915 0.100", "Si -0.789 -2.352 0.776", "F -0.865 -3.514 -0.321", "F 0.179 -2.930 1.914", "F -2.220 -2.359 1.495", "O 0.795 -0.522 -2.456", "O -1.449 0.973 -2.456", "O 1.756 0.004 1.279", "O 2.665 -0.774 -0.902", "H -1.952 1.222 -0.526", "H -2.053 2.212 0.808", "H -1.205 0.966 3.015", "H 0.325 0.324 3.289", "H 1.592 1.995 -0.184", "H 0.044 2.555 -0.519", "H -2.111 0.491 -2.971", "H 0.800 -1.249 -3.094", "H 1.825 -0.656 -1.670", "H -0.056 -0.927 -0.897", "H -0.624 0.406 -2.499", "H 2.354 0.648 1.691", "H -2.584 0.655 0.894", "H 2.213 -0.327 0.362", "H 3.403 -0.224 -1.202"], "intermediate 2": ["N -1.806 1.224 0.507", "Si 0.093 0.580 1.012", "N -0.463 0.513 2.646", "N 0.642 1.926 0.090", "N -0.287 -0.937 0.158", "Si -0.835 -2.332 0.839", "F -0.896 -3.525 -0.227", "F 0.034 -2.903 2.057", "F -2.311 -2.271 1.461", "O 0.842 -0.496 -2.704", "O -1.552 0.971 -2.507", "O 1.734 0.049 1.404", "O 2.881 -0.769 -0.894", "H -1.895 1.188 -0.519", "H -2.028 2.178 0.805", "H -1.329 0.930 2.975", "H 0.193 0.359 3.406", "H 1.628 2.066 -0.107", "H 0.055 2.572 -0.427", "H -2.226 0.403 -2.908", "H 0.819 -1.318 -3.216", "H 1.622 -0.584 -2.097", "H -0.085 -0.953 -0.845", "H -0.720 0.450 -2.569", "H 2.267 0.719 1.856", "H -2.532 0.615 0.889", "H 2.508 -0.457 -0.023", "H 3.645 -0.197 -1.063"], "saddle 3": ["N -0.612 1.440 -0.252", "Si -1.154 -0.171 0.019", "N -2.024 -1.148 -1.052", "N 0.288 -1.066 0.766", "N 0.705 -0.485 -2.034", "Si 0.981 -1.981 -2.615", "F 2.344 -2.279 -3.436", "F 1.084 -3.040 -1.395", "F -0.117 -2.654 -3.594", "O -1.069 1.108 3.497", "O 0.955 2.194 1.986", "O 2.622 0.279 -0.287", "O -2.175 -0.075 1.308", "H -1.344 2.146 -0.157", "H 0.467 1.986 1.145", "H -3.001 -1.345 -0.847", "H -1.808 -1.207 -2.041", "H 1.196 -0.594 0.569", "H 0.379 -2.024 0.408", "H 2.440 1.194 -0.023", "H -1.613 1.801 3.902", "H -0.067 1.627 -1.090", "H 0.490 0.235 -2.725", "H -1.842 0.372 2.128", "H -0.317 1.587 3.065", "H 1.967 0.078 -1.035", "H 0.194 -1.138 1.786", "H 1.032 3.160 2.002"], "the products' complex": ["N 0.579 -0.957 -1.883", "Si 0.856 0.572 -0.635", "N 2.359 0.905 -1.410", "N 1.105 2.243 0.463", "N -1.939 -1.362 0.474", "Si -3.142 -0.312 0.060", "F -3.433 -0.066 -1.495", "F -4.561 -0.815 0.601", "F -2.914 1.147 0.662", "O -0.558 1.201 -1.309", "O -0.179 0.527 2.989", "O 1.568 -2.804 0.782", "O 0.676 -0.349 0.673", "H 0.590 -0.695 -2.873", "H 1.282 -1.690 -1.755", "H 2.359 -2.788 1.339", "H 3.024 1.593 -1.068", "H 0.323 2.381 1.110", "H 1.202 3.107 -0.081", "H -0.949 -1.059 0.579", "H -0.902 2.028 -0.949", "H -0.329 -1.393 -1.703", "H 2.801 0.261 -2.059", "H -1.078 0.175 3.065", "H -2.085 -2.367 0.534", "H 1.252 -1.845 0.747", "H 1.942 2.167 1.049", "H 0.150 0.193 2.095"], "saddle 4": ["N -2.090 1.530 0.231", "Si -0.404 0.755 0.721", "N -0.676 0.928 2.413", "N 0.523 1.969 -0.078", "N -0.546 -0.741 -0.044", "Si -0.621 -2.259 0.515", "F -1.315 -3.286 -0.519", "F 0.782 -3.001 0.820", "F -1.439 -2.526 1.882", "O 1.192 -0.801 -2.225", "O -2.292 -0.291 -2.188", "O 1.706 0.085 1.545", "O 3.255 -0.904 -0.455", "H -2.870 1.075 0.718", "H -2.276 1.400 -0.773", "H -1.632 0.964 2.760", "H -0.082 0.428 3.067", "H 0.102 2.463 -0.862", "H 1.506 1.794 -0.269", "H -1.658 -0.542 -1.462", "H 1.133 0.056 -2.673", "H 2.592 -0.851 -1.192", "H 0.536 -0.744 -1.471", "H -1.748 -0.269 -2.989", "H 2.202 0.801 1.970", "H -2.158 2.533 0.435", "H 2.306 -0.262 0.833", "H 3.971 -0.304 -0.712"], "intermediate 3": ["N -2.052 1.412 0.351", "Si -0.267 0.706 0.762", "N -0.610 0.769 2.452", "N 0.484 2.019 -0.076", "N -0.452 -0.761 -0.074", "Si -0.713 -2.258 0.484", "F -0.701 -3.377 -0.681", "F 0.331 -2.868 1.558", "F -2.126 -2.549 1.216", "O 1.201 -0.848 -2.273", "O -2.233 -0.299 -2.191", "O 1.645 0.152 1.383", "O 3.200 -0.933 -0.466", "H -2.780 0.855 0.810", "H -2.249 1.356 -0.655", "H -1.370 1.332 2.824", "H 0.110 0.617 3.151", "H -0.036 2.546 -0.774", "H 1.465 1.967 -0.333", "H -1.581 -0.518 -1.468", "H 1.136 0.017 -2.706", "H 2.577 -0.896 -1.240", "H 0.566 -0.796 -1.493", "H -1.700 -0.279 -2.999", "H 2.158 0.849 1.821", "H -2.197 2.386 0.638", "H 2.249 -0.245 0.685", "H 3.944 -0.358 -0.705"], "saddle 5": ["N -2.430 1.099 -0.198", "Si -0.617 0.410 0.279", "N -1.096 0.363 1.932", "N 0.083 1.766 -0.521", "N -0.816 -1.039 -0.640", "Si -1.460 -2.447 -0.135", "F -1.488 -3.566 -1.289", "F -0.733 -3.209 1.087", "F -2.988 -2.394 0.379", "O 0.569 -1.162 -2.737", "O 2.493 1.721 2.251", "O 1.151 -0.132 0.863", "O 2.564 -1.150 -1.094", "H -3.168 0.478 0.146", "H -2.546 1.141 -1.215", "H -1.935 0.815 2.284", "H -0.437 0.161 2.676", "H -0.440 2.366 -1.151", "H 1.081 1.827 -0.695", "H 2.628 2.526 1.726", "H 0.471 -0.322 -3.208", "H 1.847 -1.131 -1.824", "H -0.173 -1.083 -1.694", "H 3.386 1.450 2.520", "H 1.685 0.548 1.359", "H -2.637 2.035 0.164", "H 1.738 -0.513 0.132", "H 3.267 -0.556 -1.398"], "intermediate 4": ["N -0.273 -2.093 -1.457", "Si 0.106 -0.816 -0.378", "N 1.561 -0.271 -1.667", "N -1.360 -1.506 0.824", "N 1.317 -1.136 0.885", "Si 1.938 -0.053 1.970", "F 0.901 0.541 3.036", "F 2.554 1.260 1.301", "F 3.104 -0.696 2.850", "O -0.464 0.684 -0.297", "O -2.711 1.156 -1.649", "O -1.704 1.719 1.801", "O 0.739 2.912 -1.003", "H -1.027 -2.756 -1.311", "H 0.190 -2.244 -2.348", "H 2.067 0.545 -1.315", "H 2.259 -1.002 -1.833", "H -2.281 -1.454 0.379", "H -1.231 -2.475 1.132", "H 1.616 -2.107 0.991", "H 1.186 0.000 -2.581", "H -1.223 1.317 1.018", "H -1.420 -0.933 1.670", "H -3.339 1.477 -0.985", "H -1.090 1.604 2.541", "H -1.872 0.974 -1.136", "H 0.175 3.299 -1.687", "H 0.283 2.051 -0.749"]}, "run_times": ["search by a learned potential (OrbMol-v2) plus a model of solvation (28 atoms): 913 s on 32 vCPUs (AMD EPYC).", "convergence of saddles, with the descents to their ends, by B3LYP-D4 in C-PCM water, in PySCF, 18 runs (28 atoms): 124 to 2,192 s each on 8 vCPUs (AMD EPYC, Intel Xeon).", "relaxation of the lowest candidates by B3LYP-D4 in C-PCM water, in PySCF, 10 runs (16 to 28 atoms): 88 to 689 s each on 8 vCPUs (AMD EPYC, Intel Xeon).", "vibrations by B3LYP-D4 in C-PCM water, in PySCF, 11 runs (28 atoms): 396 to 913 s each on 32 vCPUs (AMD EPYC).", "def2-TZVPD single points in PySCF, in four functionals in SMD water, and in ωB97M-V also in C-PCM and a vacuum, 12 runs (28 atoms): 577 to 938 s each on 8 vCPUs (AMD EPYC, Intel Xeon).", "search by a learned potential (OrbMol-v2) plus a model of solvation, 3 runs (12 to 16 atoms): 99 to 287 s each on 16 vCPUs (AMD EPYC, Intel Xeon).", "vibrations by B3LYP-D4 in C-PCM water, in PySCF (16 atoms): 237 s on 16 vCPUs (AMD EPYC).", "relaxation of the lowest candidates by B3LYP-D4 in C-PCM water, in PySCF, 4 runs (3 to 12 atoms): 17 to 146 s each on 4 vCPUs (AMD EPYC).", "vibrations by B3LYP-D4 in C-PCM water, in PySCF, 4 runs (3 to 12 atoms): 7 to 235 s each on 4 vCPUs (AMD EPYC, Intel Xeon).", "search by a learned potential (OrbMol-v2) plus a model of solvation, 2 runs (3 to 7 atoms): 10 to 131 s each on 4 vCPUs (AMD EPYC).", "def2-TZVPD single points in PySCF, in four functionals in SMD water, and in ωB97M-V also in C-PCM and a vacuum, 5 runs (3 to 16 atoms): 18 to 313 s each on 4 vCPUs (AMD EPYC, Intel Xeon)."]}